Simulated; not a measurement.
{"series": "Hf0.5Zr0.5O2 with 2 Sr on cation sites and 2 anion vacancies, in a cell of 32 formula units, as a (001) film", "what_changes": "the strain", "about": "These values are gathered from the members' own records, and the series may have further members that aren't given here. A pair of members is compared in the methods that have both. The methods disagree on it if two put it in opposite orders, each by more than any stated margin, and it's otherwise too close to tell if one is within that margin. Signs are counted likewise. A percentage is null where the mean size is within the margin. Agreement between methods doesn't show that they're right.", "quantities": [{"quantity": "the monoclinic (P2₁/c) phase's energy over that of the polar phase in the film's named orientation, in meV per formula unit", "methods_and_checks": ["DFT, from structures that the learned potential PET-MAD proposed. Each semilocal functional has its own relaxations, and any other method is a single point on those of r²SCAN+rVV10. A film is a bulk cell, strained from its own composition's stress-free polar phase. This phase takes its lowest orientation on that plane in r²SCAN+rVV10, while the polar one that it's set against isn't turned. The other methods mostly keep that orientation, which needn't be their lowest. The nearest checks against measurements follow, for r²SCAN+rVV10. The tetragonal phase's energy over the monoclinic's at 0 K, against the heats of that change in hot HfO2 and ZrO2: 28% too high on 2 values (mark 30%); the change is 98% off. This missed our marks. Whether the dopants with which one lab found a high remanent polarisation (Y, La, Sr, Ba, Nd, Sm and Er) favour polar over monoclinic HfO2, at 6.25%, more than those with a low one (Al, Ga, In, Mg, Co and Ni): 42 of 42 pairs go the right way. This met our marks. The order within either group wasn't tested. Which way HfO2's phases move with more Y, Sr, Ba, Mg or Ce, against experiment: 5 of 6 go the right way. This met our marks. The wrong one is Mg's."], "members": [{"member": "-2%", "r²SCAN": -19.2, "PBEsol": -19.2, "LDA": -6.9, "HSE06": -25.8}, {"member": "0%", "r²SCAN": -23.4, "PBEsol": -25.5, "LDA": -14.3, "HSE06": -31.4}, {"member": "2%", "r²SCAN": -52.8, "PBEsol": -53.3, "LDA": -41.9, "HSE06": -62.4}]}, {"quantity": "the tetragonal (P4₂/nmc) phase's energy over that of the polar phase in the film's named orientation, in meV per formula unit", "methods_and_checks": ["DFT, from structures that the learned potential PET-MAD proposed. Each semilocal functional has its own relaxations, and any other method is a single point on those of r²SCAN+rVV10. A film is a bulk cell, strained from its own composition's stress-free polar phase. This phase takes its lowest orientation on that plane in r²SCAN+rVV10, while the polar one that it's set against isn't turned. The other methods mostly keep that orientation, which needn't be their lowest. The nearest checks against measurements follow, for r²SCAN+rVV10. The tetragonal phase's energy over the monoclinic's at 0 K, against the heats of that change in hot HfO2 and ZrO2: 28% too high on 2 values (mark 30%); the change is 98% off. This missed our marks. Whether the dopants with which one lab found a high remanent polarisation (Y, La, Sr, Ba, Nd, Sm and Er) favour polar over monoclinic HfO2, at 6.25%, more than those with a low one (Al, Ga, In, Mg, Co and Ni): 42 of 42 pairs go the right way. This met our marks. The order within either group wasn't tested. Which way HfO2's phases move with more Y, Sr, Ba, Mg or Ce, against experiment: 5 of 6 go the right way. This met our marks. The wrong one is Mg's."], "members": [{"member": "-2%", "note": "Its own record lists a doubt. The cell that is listed as tetragonal is so only on average. It has distorted with the cell's own period, and only 36% of the Hf and Zr that could have eight bonds keep them. An undistorted tetragonal phase would lie higher.", "r²SCAN": -17.9, "PBEsol": -22.7, "LDA": -32.4, "HSE06": -24.6}, {"member": "0%", "note": "Its own record lists a doubt. The cell that is listed as tetragonal is so only on average. It has distorted with the cell's own period, and only 36% of the Hf and Zr that could have eight bonds keep them. An undistorted tetragonal phase would lie higher.", "r²SCAN": -4.1, "PBEsol": -7.5, "LDA": -15.2, "HSE06": -7.8}, {"member": "2%", "note": "Its own record lists a doubt. The cell that is listed as tetragonal is so only on average. It has distorted with the cell's own period, and only 27% of the Hf and Zr that could have eight bonds keep them. An undistorted tetragonal phase would lie higher.", "r²SCAN": -7.2, "PBEsol": -7.8, "LDA": -11.1, "HSE06": -9.6}]}, {"quantity": "the best-oriented polar phase's energy over that of the polar phase in the film's named orientation, in meV per formula unit", "methods_and_checks": ["DFT, from structures that the learned potential PET-MAD proposed. Each semilocal functional has its own relaxations, and any other method is a single point on those of r²SCAN+rVV10. A film is a bulk cell, strained from its own composition's stress-free polar phase. This phase takes its lowest orientation on that plane in r²SCAN+rVV10, while the polar one that it's set against isn't turned. The other methods mostly keep that orientation, which needn't be their lowest. The nearest checks against measurements follow, for r²SCAN+rVV10. The tetragonal phase's energy over the monoclinic's at 0 K, against the heats of that change in hot HfO2 and ZrO2: 28% too high on 2 values (mark 30%); the change is 98% off. This missed our marks. Whether the dopants with which one lab found a high remanent polarisation (Y, La, Sr, Ba, Nd, Sm and Er) favour polar over monoclinic HfO2, at 6.25%, more than those with a low one (Al, Ga, In, Mg, Co and Ni): 42 of 42 pairs go the right way. This met our marks. The order within either group wasn't tested. Which way HfO2's phases move with more Y, Sr, Ba, Mg or Ce, against experiment: 5 of 6 go the right way. This met our marks. The wrong one is Mg's."], "members": [{"member": "-2%", "r²SCAN+rVV10": -23.7, "r²SCAN": -23.1, "PBEsol": -22.9, "LDA": -24.1, "HSE06": -27.3}, {"member": "0%", "r²SCAN+rVV10": 0.0, "r²SCAN": 0.0, "PBEsol": 0.0, "LDA": 0.0, "HSE06": 0.0}, {"member": "2%", "r²SCAN+rVV10": -18.6, "r²SCAN": -17.7, "PBEsol": -17.2, "LDA": -17.8, "HSE06": -15.4}], "agreement": {"margin": 2.0, "all methods": {"on_each_member's_sign": {"agree": 2, "disagree": 0, "too_close_to_tell": 1}, "on_each_pair's_order": {"agree": 3, "disagree": 0}}, "r²SCAN against r²SCAN+rVV10": {"on_each_member's_sign": {"agree": 2, "disagree": 0, "too_close_to_tell": 1}, "on_each_pair's_order": {"agree": 3, "disagree": 0}, "mean_difference": 0.5, "mean_absolute_difference_as_percent_of_the_mean_size": 3.5, "mean_absolute_difference_in_changes_between_members_as_percent_of_their_mean_size": 3.8}, "PBEsol against r²SCAN+rVV10": {"on_each_member's_sign": {"agree": 2, "disagree": 0, "too_close_to_tell": 1}, "on_each_pair's_order": {"agree": 3, "disagree": 0}, "mean_difference": 0.733, "mean_absolute_difference_as_percent_of_the_mean_size": 5.2, "mean_absolute_difference_in_changes_between_members_as_percent_of_their_mean_size": 5.9}, "LDA against r²SCAN+rVV10": {"on_each_member's_sign": {"agree": 2, "disagree": 0, "too_close_to_tell": 1}, "on_each_pair's_order": {"agree": 3, "disagree": 0}, "mean_difference": 0.133, "mean_absolute_difference_as_percent_of_the_mean_size": 2.8, "mean_absolute_difference_in_changes_between_members_as_percent_of_their_mean_size": 5.1}, "HSE06 against r²SCAN+rVV10": {"on_each_member's_sign": {"agree": 2, "disagree": 0, "too_close_to_tell": 1}, "on_each_pair's_order": {"agree": 3, "disagree": 0}, "mean_difference": -0.133, "mean_absolute_difference_as_percent_of_the_mean_size": 16.1, "mean_absolute_difference_in_changes_between_members_as_percent_of_their_mean_size": 28.7}}}, {"quantity": "the polar phase's gap, in eV", "methods_and_checks": ["DFT, from structures that the learned potential PET-MAD proposed. Each semilocal functional has its own relaxations, and any other method is a single point on those of r²SCAN+rVV10. A film is a bulk cell, strained from its own composition's stress-free polar phase. The gap counts a defect's level. The nearest checks against measurements follow. The HSE06 gap, against a film of Hf0.5Zr0.5O2: 6% too high on 1 value (mark 10%). This met our marks."], "members": [{"member": "-2%", "r²SCAN+rVV10": 4.12, "r²SCAN": 4.16, "PBEsol": 3.63, "LDA": 3.59, "HSE06": 5.22}, {"member": "0%", "r²SCAN+rVV10": 4.01, "r²SCAN": 4.06, "PBEsol": 3.55, "LDA": 3.52, "HSE06": 5.11}, {"member": "2%", "r²SCAN+rVV10": 3.91, "r²SCAN": 3.96, "PBEsol": 3.47, "LDA": 3.43, "HSE06": 5.01}], "agreement": {"margin": 0.03, "all methods": {"on_each_member's_sign": {"agree": 3, "disagree": 0}, "on_each_pair's_order": {"agree": 3, "disagree": 0}}, "r²SCAN against r²SCAN+rVV10": {"on_each_member's_sign": {"agree": 3, "disagree": 0}, "on_each_pair's_order": {"agree": 3, "disagree": 0}, "mean_difference": 0.0467, "mean_absolute_difference_as_percent_of_the_mean_size": 1.2, "mean_absolute_difference_in_changes_between_members_as_percent_of_their_mean_size": 4.8}, "PBEsol against r²SCAN+rVV10": {"on_each_member's_sign": {"agree": 3, "disagree": 0}, "on_each_pair's_order": {"agree": 3, "disagree": 0}, "mean_difference": -0.463, "mean_absolute_difference_as_percent_of_the_mean_size": 11.5, "mean_absolute_difference_in_changes_between_members_as_percent_of_their_mean_size": 23.8}, "LDA against r²SCAN+rVV10": {"on_each_member's_sign": {"agree": 3, "disagree": 0}, "on_each_pair's_order": {"agree": 3, "disagree": 0}, "mean_difference": -0.5, "mean_absolute_difference_as_percent_of_the_mean_size": 12.5, "mean_absolute_difference_in_changes_between_members_as_percent_of_their_mean_size": 23.8}, "HSE06 against r²SCAN+rVV10": {"on_each_member's_sign": {"agree": 3, "disagree": 0}, "on_each_pair's_order": {"agree": 3, "disagree": 0}, "mean_difference": 1.1, "mean_absolute_difference_as_percent_of_the_mean_size": 27.4, "mean_absolute_difference_in_changes_between_members_as_percent_of_their_mean_size": 0.0}}}, {"quantity": "the barrier to uniform reversal across the cation planes, in meV per formula unit", "methods_and_checks": ["DFT, from structures that the learned potential PET-MAD proposed. Each semilocal functional has its own relaxations, and any other method is a single point on those of r²SCAN+rVV10. A film is a bulk cell, strained from its own composition's stress-free polar phase. A barrier is its top over the starting state, so it leaves out the larger climb from any lower structure on the way. Barriers have no measured values. The nearest checks against measurements follow, for r²SCAN+rVV10. The steepest slope of a uniform reversal's energy against its polarisation, on the route where it's least, against the coercive fields along c of (111) HfO2 films with Ce, Y or Zr: 7.7 times as large on 5 values (mark 50%). This missed our marks. Films switch by nuclei and moving walls."], "members": [{"member": "-2%", "r²SCAN+rVV10": 118.1, "r²SCAN": 128.0, "PBEsol": 115.9, "LDA": 113.4, "HSE06": 137.7}, {"member": "0%", "r²SCAN+rVV10": 133.1, "r²SCAN": 142.0, "PBEsol": 133.7, "LDA": 133.5, "HSE06": 155.7}, {"member": "2%", "r²SCAN+rVV10": 135.5, "r²SCAN": 149.6, "PBEsol": 135.2, "LDA": 127.9, "HSE06": 164.5}], "agreement": {"margin": 2.0, "all methods": {"on_each_member's_sign": {"agree": 3, "disagree": 0}, "on_each_pair's_order": {"agree": 2, "disagree": 1}}, "r²SCAN against r²SCAN+rVV10": {"on_each_member's_sign": {"agree": 3, "disagree": 0}, "on_each_pair's_order": {"agree": 3, "disagree": 0}, "mean_absolute_difference_as_percent_of_the_mean_size": 8.5, "mean_absolute_difference_in_changes_between_members_as_percent_of_their_mean_size": 29.9}, "PBEsol against r²SCAN+rVV10": {"on_each_member's_sign": {"agree": 3, "disagree": 0}, "on_each_pair's_order": {"agree": 2, "disagree": 0, "too_close_to_tell": 1}, "mean_difference": -0.633, "mean_absolute_difference_as_percent_of_the_mean_size": 0.8, "mean_absolute_difference_in_changes_between_members_as_percent_of_their_mean_size": 16.1}, "LDA against r²SCAN+rVV10": {"on_each_member's_sign": {"agree": 3, "disagree": 0}, "on_each_pair's_order": {"agree": 2, "disagree": 1}, "mean_difference": -3.97, "mean_absolute_difference_as_percent_of_the_mean_size": 3.3, "mean_absolute_difference_in_changes_between_members_as_percent_of_their_mean_size": 46.0}, "HSE06 against r²SCAN+rVV10": {"on_each_member's_sign": {"agree": 3, "disagree": 0}, "on_each_pair's_order": {"agree": 3, "disagree": 0}, "mean_difference": 23.7, "mean_absolute_difference_as_percent_of_the_mean_size": 18.4, "mean_absolute_difference_in_changes_between_members_as_percent_of_their_mean_size": 54.0}}}, {"quantity": "the barrier on the lowest free path found, in meV per formula unit", "methods_and_checks": ["DFT, from structures that the learned potential PET-MAD proposed. Each semilocal functional has its own relaxations, and any other method is a single point on those of r²SCAN+rVV10. A film is a bulk cell, strained from its own composition's stress-free polar phase. A barrier is its top over the starting state, so it leaves out the larger climb from any lower structure on the way. On a free path the rows of atoms needn't reverse in step, so its barrier depends on the cell's size. The main method is r²SCAN+rVV10. The other methods have only the saddle that is highest in the main one. Barriers have no measured values. The nearest checks against measurements follow, for r²SCAN+rVV10. The steepest slope of a uniform reversal's energy against its polarisation, on the route where it's least, against the coercive fields along c of (111) HfO2 films with Ce, Y or Zr: 7.7 times as large on 5 values (mark 50%). This missed our marks. Films switch by nuclei and moving walls."], "members": [{"member": "-2%", "note": "Not every route had a reversed state to search towards. Its own record lists a doubt. In PET-MAD the free path passes through a structure 34 meV per formula unit below both polar states. The barrier that is given counts from the start, and the climb out of that structure is larger.", "r²SCAN+rVV10": 11.6, "r²SCAN": 12.7, "PBEsol": 12.4, "LDA": 13.2, "HSE06": 14.9}, {"member": "0%", "note": "Not every route had a reversed state to search towards.", "r²SCAN+rVV10": 24.8, "r²SCAN": 30.0, "PBEsol": 27.0, "LDA": 24.9, "HSE06": 35.1}, {"member": "2%", "note": "Not every route had a reversed state to search towards. Its own record lists a doubt. In PET-MAD the free path passes through a structure 31 meV per formula unit below both polar states. The barrier that is given counts from the start, and the climb out of that structure is larger.", "r²SCAN+rVV10": 29.5, "r²SCAN": 29.1, "PBEsol": 26.0, "LDA": 27.9, "HSE06": 28.9}], "agreement": {"margin": 2.0, "all methods": {"on_each_member's_sign": {"agree": 3, "disagree": 0}, "on_each_pair's_order": {"agree": 2, "disagree": 1}}, "r²SCAN against r²SCAN+rVV10": {"on_each_member's_sign": {"agree": 3, "disagree": 0}, "on_each_pair's_order": {"agree": 2, "disagree": 0, "too_close_to_tell": 1}, "mean_difference": 1.97, "mean_absolute_difference_as_percent_of_the_mean_size": 10.2, "mean_absolute_difference_in_changes_between_members_as_percent_of_their_mean_size": 31.3}, "PBEsol against r²SCAN+rVV10": {"on_each_member's_sign": {"agree": 3, "disagree": 0}, "on_each_pair's_order": {"agree": 2, "disagree": 0, "too_close_to_tell": 1}, "mean_difference": -0.167, "mean_absolute_difference_as_percent_of_the_mean_size": 9.9, "mean_absolute_difference_in_changes_between_members_as_percent_of_their_mean_size": 31.8}, "LDA against r²SCAN+rVV10": {"on_each_member's_sign": {"agree": 3, "disagree": 0}, "on_each_pair's_order": {"agree": 3, "disagree": 0}, "mean_difference": 0.0333, "mean_absolute_difference_as_percent_of_the_mean_size": 5.0, "mean_absolute_difference_in_changes_between_members_as_percent_of_their_mean_size": 17.9}, "HSE06 against r²SCAN+rVV10": {"on_each_member's_sign": {"agree": 3, "disagree": 0}, "on_each_pair's_order": {"agree": 2, "disagree": 1}, "mean_difference": 4.33, "mean_absolute_difference_as_percent_of_the_mean_size": 21.5, "mean_absolute_difference_in_changes_between_members_as_percent_of_their_mean_size": 60.9}}}, {"quantity": "the polarisation that reverses across the cation planes, in μC/cm²", "methods_and_checks": ["DFT, from structures that the learned potential PET-MAD proposed. Each semilocal functional has its own relaxations, and any other method is a single point on those of r²SCAN+rVV10. A film is a bulk cell, strained from its own composition's stress-free polar phase. The nearest checks against measurements follow, for r²SCAN+rVV10. The polarisation by the tetragonal route, against spontaneous ones inferred from Y-doped HfO2 films: 12% off on 3 values (mark 20%). This met our marks. That polarisation, against √3 times the remanent one of (111) HfO2 films with Ce, Y or Zr: 2.1 times as large on 5 values (mark 20%); the changes are 46% off; 2 of 2 go the right way. This missed our marks. A remanent value counts only the part of a film that is polar and switches."], "members": [{"member": "-2%", "r²SCAN+rVV10": 60.7, "r²SCAN": 61.8, "PBEsol": 61.5, "LDA": 62.3}, {"member": "0%", "r²SCAN+rVV10": 62.3, "r²SCAN": 63.6, "PBEsol": 62.6, "LDA": 62.5}, {"member": "2%", "r²SCAN+rVV10": 65.2, "r²SCAN": 67.4, "PBEsol": 65.2, "LDA": 63.6}], "agreement": {"margin": 0.3, "all methods": {"on_each_member's_sign": {"agree": 3, "disagree": 0}, "on_each_pair's_order": {"agree": 2, "disagree": 0, "too_close_to_tell": 1}}, "r²SCAN against r²SCAN+rVV10": {"on_each_member's_sign": {"agree": 3, "disagree": 0}, "on_each_pair's_order": {"agree": 3, "disagree": 0}, "mean_difference": 1.53, "mean_absolute_difference_as_percent_of_the_mean_size": 2.4, "mean_absolute_difference_in_changes_between_members_as_percent_of_their_mean_size": 24.4}, "PBEsol against r²SCAN+rVV10": {"on_each_member's_sign": {"agree": 3, "disagree": 0}, "on_each_pair's_order": {"agree": 3, "disagree": 0}, "mean_difference": 0.367, "mean_absolute_difference_as_percent_of_the_mean_size": 0.6, "mean_absolute_difference_in_changes_between_members_as_percent_of_their_mean_size": 17.8}, "LDA against r²SCAN+rVV10": {"on_each_member's_sign": {"agree": 3, "disagree": 0}, "on_each_pair's_order": {"agree": 2, "disagree": 0, "too_close_to_tell": 1}, "mean_difference": 0.0667, "mean_absolute_difference_as_percent_of_the_mean_size": 1.8, "mean_absolute_difference_in_changes_between_members_as_percent_of_their_mean_size": 71.1}}}]}